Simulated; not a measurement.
{"material": "amorphous SiO₂/largely crystalline HfO₂ with an oxide layer of 75% P and 25% Ga", "family": "dipole layers between amorphous silica and largely crystalline hafnia", "design": {"dopant": "P", "codopant": "Ga", "share": 25}, "added_cations_1e14_per_cm2": {"Ga": 1.81, "P": 5.44}, "method": "Learned potentials made this structure. NEP89 quenched the two films, and PET-MAD relaxed them, and then, with every mass set to 25 u, melted the middle of the stack at 5000 K, held it at 3200 K for 4.5 ps, cooled it to 1400 K in 9 ps and then to 100 K, and relaxed it. r²SCAN at 500 eV (PAW, Γ point, dipole correction) then relaxed it for up to 12 steps, towards 0.12 eV/Å. Atoms tagged 0 stayed where the potentials put them, and those tagged 2 moved as one body. The undoped stacks' and crystalline oxides' values were calculated beforehand in the DFT code, with the same PAW files. A threshold shift is the vacuum step of a blank, which is the same stack with a layer of HfO₂, less this stack's. In trials with P alone, no chain of bonds joined the silica to the hafnia in 3 of 16 cells. The shift of such a cell is that of two separate faces with the oxide between them, and not of a bonded gate stack.", "check_against_measurements": "This method missed its check: for six elements, differences between mean shifts were 0.32 V off, where 0.25 was allowed and predicting no change gives 0.44. That supports a large change's direction, and not its size. The other quantities are unchecked. No measured shift was compared for Ga. No measured shift was compared for P.", "limits": "There is no silicon channel, gate metal or fixed charge, and the layer was put at the interface by hand. The potentials have no explicit long-range electrostatics. PET-MAD's energies favour large dipoles more than r²SCAN's do, so it probably exaggerates differences between layers. The slab's free faces can set its gap. The melt's height is fixed by an assumed volume for each oxide, which the added thickness mostly repeats.", "note": "This is one small glass. Its step scatters from glass to glass by 0.6 to 1.2 V, depending on the layer, so only the mean of many is a prediction. A state's shares are as the DFT code divides it among the atoms, and another division would give other shares.", "zero_of_the_shifts": "The blank only adds HfO₂ to HfO₂, which should shift nothing, yet its vacuum step lies 0.26 ± 0.05 V from that of the stack with no layer, for an unknown cause. So the zero of these shifts is unsure by about that much, and those from the blank were mostly more negative than the measured ones.", "threshold_shift_of_all_cells_V": {"mean": -0.287, "standard_error": 0.1, "cells": 124, "mean_from_the_stack_with_no_layer": -0.021}, "r2SCAN": {"vacuum_step_hafnia_less_silica_eV": 0.86, "slab_gap_eV": 2.186, "highest_filled_state_shares": {"O": 0.96, "Si": 0.0, "Hf": 0.04, "Ga": 0.0, "P": 0.0}, "lowest_empty_state_shares": {"O": 0.52, "Si": 0.06, "Hf": 0.0, "Ga": 0.4, "P": 0.02}, "threshold_shift_V": -1.634, "largest_force_left_eV_per_angstrom": 0.407, "dopants": {"Ga": {"effective_coordination_number": 2.99, "oxygen_bond_angstrom": 1.777, "share_of_its_oxygens_on_Si": 0.83, "share_of_its_oxygens_on_Hf": 0.0}, "P": {"effective_coordination_number": 3.89, "oxygen_bond_angstrom": 1.536, "share_of_its_oxygens_on_Si": 0.19, "share_of_its_oxygens_on_Hf": 0.57}}, "Si_O_Si_bridges": 43, "oxygens_on_one_Si": 10, "O_O_bonds": 0}, "structure_from_the_learned_potentials": {"cell_angstrom": [10.5, 10.5, 30.0], "elements": "O O O O O O Si O O O O Si O Si O O O O O O Si Si O O O Si O O Si Si O O Si O O O Si Si O O O Si O Si O Si O O O O O Si Si Si O O Si Si O Si O Si O Si O O O Si O O O Si O O O Hf O O O Hf Hf Hf O O O Hf Hf O O O O O O O O O O O Hf O O Hf O Hf O Hf O O Hf Hf O O Hf O O Hf Hf Hf O O O O O Hf Hf Hf O O O O O O Hf O O O Hf Hf O O Hf Hf O O O Ga O O O P O P P P O P O O P O O O O Ga O O O O O O", "tags": "10001101011011010100010001101011110100110100101110011000110110110010001012112222121121221212222111111221211221212112211222212111121221121112221211111111111111111111111111", "positions_angstrom": [[9.733, 8.128, 9.958], [0.661, 9.747, 8.219], [6.392, 0.08, 5.954], [7.056, 6.276, 7.844], [9.628, 1.933, 12.022], [6.58, 4.454, 9.756], [3.548, 4.322, 8.466], [1.926, 8.407, 13.559], [1.014, 5.761, 5.596], [0.779, 0.835, 10.229], [4.14, 9.537, 12.45], [2.032, 4.522, 5.895], [3.904, 6.795, 11.879], [6.41, 9.653, 9.958], [0.21, 8.219, 6.101], [8.892, 2.017, 9.508], [8.786, 9.761, 6.944], [3.54, 5.356, 9.705], [6.623, 9.384, 8.368], [3.448, 2.837, 9.113], [7.683, 5.137, 8.775], [4.826, 8.13, 11.977], [4.848, 4.446, 7.497], [6.923, 8.059, 6.019], [3.56, 4.6, 5.243], [10.088, 6.615, 9.532], [4.84, 4.25, 11.71], [0.083, 6.417, 8.008], [1.595, 10.158, 9.457], [8.781, 2.547, 7.968], [5.972, 7.917, 13.138], [2.241, 4.668, 11.972], [1.585, 8.364, 15.098], [1.948, 8.947, 10.459], [0.452, 0.403, 5.841], [9.956, 4.458, 12.417], [10.4, 6.648, 6.397], [6.131, 1.59, 6.522], [0.659, 6.059, 10.606], [9.015, 7.303, 16.521], [1.228, 3.154, 5.446], [8.9, 3.233, 12.658], [7.602, 1.926, 7.081], [0.953, 1.858, 6.407], [8.503, 7.693, 12.304], [5.069, 4.354, 5.89], [8.741, 5.77, 9.809], [5.58, 8.37, 10.548], [7.434, 3.285, 11.955], [2.431, 1.623, 7.017], [10.278, 2.245, 7.461], [0.719, 4.634, 11.378], [10.206, 1.997, 10.49], [3.51, 1.493, 8.209], [5.62, 2.829, 5.57], [5.017, 1.381, 7.675], [7.277, 6.984, 13.021], [6.425, 4.402, 11.372], [8.871, 6.285, 5.911], [3.614, 5.282, 11.328], [0.528, 3.402, 10.336], [7.275, 6.494, 6.252], [6.882, 5.732, 12.132], [9.037, 8.809, 11.264], [2.263, 4.556, 7.507], [8.531, 4.134, 7.836], [7.851, 9.725, 10.708], [10.399, 9.663, 6.774], [6.222, 5.468, 5.497], [3.064, 0.186, 9.018], [10.111, 9.639, 12.112], [7.186, 9.444, 6.833], [7.902, 3.836, 20.605], [4.042, 10.074, 24.744], [4.005, 6.353, 21.122], [0.284, 5.206, 19.52], [9.279, 2.427, 22.743], [7.539, 7.634, 24.699], [7.544, 10.076, 24.747], [5.79, 3.675, 24.327], [6.273, 2.836, 20.688], [7.541, 1.016, 23.222], [2.917, 3.177, 19.048], [6.123, 10.156, 18.858], [4.04, 2.381, 24.694], [0.018, 10.052, 19.553], [4.045, 6.261, 23.221], [9.292, 10.397, 22.933], [10.011, 3.326, 18.766], [4.039, 4.824, 24.752], [7.689, 6.554, 14.555], [2.285, 2.421, 22.742], [0.545, 4.821, 24.757], [9.287, 7.675, 22.741], [5.794, 10.398, 22.93], [4.533, 5.678, 17.808], [10.365, 3.008, 15.873], [8.604, 4.876, 16.099], [2.064, 2.149, 20.564], [8.94, 8.612, 19.989], [0.788, 4.923, 17.528], [5.794, 8.926, 24.319], [5.787, 2.424, 22.739], [1.135, 2.859, 17.512], [7.54, 4.826, 24.756], [9.312, 2.434, 20.51], [3.936, 1.078, 20.837], [0.535, 2.379, 24.697], [9.289, 3.676, 24.331], [5.4, 6.457, 19.658], [5.793, 5.145, 22.937], [4.204, 8.2, 19.48], [7.542, 6.264, 23.227], [9.003, 0.859, 18.978], [0.025, 8.892, 15.344], [2.295, 8.923, 24.32], [0.545, 6.258, 23.224], [7.341, 0.783, 17.8], [1.245, 1.229, 18.862], [2.301, 7.67, 22.735], [7.534, 2.382, 24.7], [4.049, 7.632, 24.692], [9.293, 5.149, 22.945], [2.384, 7.511, 20.642], [4.041, 1.012, 23.219], [4.585, 3.608, 17.94], [0.708, 6.457, 21.104], [7.003, 7.433, 18.705], [6.022, 2.239, 18.643], [0.55, 7.629, 24.691], [2.903, 3.849, 16.69], [2.293, 5.143, 22.934], [9.292, 8.927, 24.325], [1.855, 9.348, 20.04], [0.694, 3.629, 20.849], [0.543, 10.07, 24.75], [2.54, 5.788, 17.162], [4.284, 10.155, 19.366], [0.352, 0.975, 21.116], [2.29, 10.395, 22.931], [0.54, 1.011, 23.224], [2.291, 3.674, 24.327], [5.319, 4.412, 19.767], [5.794, 7.673, 22.735], [3.871, 0.821, 15.122], [5.195, 0.487, 12.265], [8.503, 9.782, 16.648], [2.007, 6.412, 18.986], [6.226, 0.539, 15.966], [2.883, 0.374, 16.265], [8.516, 3.162, 14.251], [9.621, 8.79, 16.616], [8.906, 3.323, 15.758], [8.154, 7.313, 19.74], [9.139, 6.247, 19.218], [9.002, 6.222, 15.342], [1.692, 1.262, 16.214], [7.307, 6.678, 20.9], [5.335, 1.495, 15.215], [3.655, 0.387, 17.578], [8.007, 2.509, 16.624], [0.06, 8.89, 17.8], [5.217, 2.831, 15.902], [1.259, 8.994, 12.073], [10.228, 6.173, 14.567], [5.71, 0.529, 10.546], [2.542, 9.428, 15.929], [5.648, 1.542, 13.676], [7.557, 1.334, 21.089], [2.065, 7.007, 15.74]]}, "structure_after_r2SCAN": {"cell_angstrom": [10.5, 10.5, 30.0], "elements": "O O O O O O Si O O O O Si O Si O O O O O O Si Si O O O Si O O Si Si O O Si O O O Si Si O O O Si O Si O Si O O O O O Si Si Si O O Si Si O Si O Si O Si O O O Si O O O Si O O O Hf O O O Hf Hf Hf O O O Hf Hf O O O O O O O O O O O Hf O O Hf O Hf O Hf O O Hf Hf O O Hf O O Hf Hf Hf O O O O O Hf Hf Hf O O O O O O Hf O O O Hf Hf O O Hf Hf O O O Ga O O O P O P P P O P O O P O O O O Ga O O O O O O", "tags": "10001101011011010100010001101011110100110100101110011000110110110010001012112222121121221212222111111221211221212112211222212111121221121112221211111111111111111111111111", "positions_angstrom": [[9.73, 8.093, 9.953], [0.661, 9.747, 8.219], [6.392, 0.08, 5.954], [7.056, 6.276, 7.844], [9.645, 1.847, 11.98], [6.578, 4.407, 9.707], [3.548, 4.322, 8.466], [1.64, 7.56, 13.256], [1.014, 5.761, 5.596], [0.803, 0.805, 10.216], [4.125, 9.362, 12.434], [2.032, 4.522, 5.895], [3.967, 6.676, 11.886], [6.437, 9.578, 9.974], [0.21, 8.219, 6.101], [8.894, 1.979, 9.488], [8.786, 9.761, 6.944], [3.543, 5.348, 9.702], [6.623, 9.384, 8.368], [3.448, 2.837, 9.113], [7.683, 5.137, 8.775], [4.896, 7.993, 11.991], [4.848, 4.446, 7.497], [6.923, 8.059, 6.019], [3.56, 4.6, 5.243], [10.089, 6.583, 9.537], [4.85, 4.148, 11.663], [0.083, 6.417, 8.008], [1.611, 10.127, 9.452], [8.781, 2.547, 7.968], [6.034, 7.794, 13.158], [2.244, 4.583, 11.941], [1.5, 7.928, 14.804], [1.993, 8.86, 10.362], [0.452, 0.403, 5.841], [9.935, 4.369, 12.379], [10.4, 6.648, 6.397], [6.131, 1.59, 6.522], [0.654, 6.017, 10.612], [9.031, 6.986, 16.449], [1.228, 3.154, 5.446], [8.893, 3.126, 12.625], [7.602, 1.926, 7.081], [0.953, 1.858, 6.407], [8.549, 7.641, 12.326], [5.069, 4.354, 5.89], [8.739, 5.751, 9.811], [5.657, 8.263, 10.562], [7.446, 3.217, 11.89], [2.431, 1.623, 7.017], [10.278, 2.245, 7.461], [0.712, 4.576, 11.372], [10.218, 1.952, 10.461], [3.51, 1.493, 8.209], [5.62, 2.829, 5.57], [5.017, 1.381, 7.675], [7.34, 6.854, 13.003], [6.431, 4.328, 11.326], [8.871, 6.285, 5.911], [3.628, 5.189, 11.324], [0.52, 3.369, 10.295], [7.275, 6.494, 6.252], [6.894, 5.693, 12.012], [9.068, 8.77, 11.291], [2.263, 4.556, 7.507], [8.531, 4.134, 7.836], [7.872, 9.684, 10.739], [10.399, 9.663, 6.774], [6.222, 5.468, 5.497], [3.064, 0.186, 9.018], [10.234, 9.541, 12.065], [7.186, 9.444, 6.833], [7.93, 3.357, 20.458], [4.058, 9.537, 24.575], [3.988, 5.82, 20.951], [0.313, 4.742, 19.372], [9.294, 1.89, 22.574], [7.554, 7.097, 24.53], [7.56, 9.539, 24.578], [5.805, 3.138, 24.158], [6.286, 2.374, 20.552], [7.557, 0.479, 23.053], [2.946, 2.769, 18.909], [5.994, 9.749, 18.594], [4.055, 1.844, 24.525], [0.04, 9.606, 19.389], [4.06, 5.724, 23.052], [9.307, 9.86, 22.764], [10.068, 2.858, 18.599], [4.054, 4.287, 24.583], [7.787, 6.236, 14.448], [2.3, 1.884, 22.573], [0.56, 4.284, 24.588], [9.302, 7.138, 22.572], [5.809, 9.861, 22.761], [4.516, 5.32, 17.713], [10.354, 2.673, 15.732], [8.584, 4.557, 16.084], [2.081, 1.704, 20.413], [9.004, 8.138, 19.787], [0.808, 4.508, 17.366], [5.81, 8.389, 24.15], [5.803, 1.887, 22.57], [1.184, 2.437, 17.359], [7.555, 4.289, 24.587], [9.324, 1.963, 20.358], [3.918, 0.58, 20.622], [0.55, 1.842, 24.528], [9.304, 3.139, 24.162], [5.437, 6.04, 19.559], [5.809, 4.608, 22.768], [4.242, 7.762, 19.433], [7.557, 5.727, 23.058], [9.01, 0.401, 18.802], [-0.038, 8.513, 15.094], [2.311, 8.386, 24.151], [0.561, 5.721, 23.055], [7.302, 0.373, 17.678], [1.337, 0.788, 18.696], [2.316, 7.133, 22.566], [7.55, 1.846, 24.531], [4.064, 7.095, 24.523], [9.308, 4.612, 22.776], [2.405, 7.034, 20.504], [4.057, 0.475, 23.05], [4.617, 3.267, 17.833], [0.724, 5.972, 20.941], [7.039, 7.008, 18.536], [6.01, 1.824, 18.495], [0.565, 7.092, 24.522], [2.935, 3.464, 16.546], [2.308, 4.606, 22.765], [9.308, 8.39, 24.156], [1.87, 8.864, 19.822], [0.691, 3.155, 20.711], [0.558, 9.533, 24.581], [2.537, 5.406, 17.017], [4.139, 9.676, 19.114], [0.373, 0.488, 20.934], [2.305, 9.858, 22.762], [0.556, 0.474, 23.055], [2.306, 3.138, 24.158], [5.411, 3.999, 19.621], [5.81, 7.136, 22.566], [3.846, 0.72, 14.982], [5.16, 0.33, 12.243], [8.48, 9.442, 16.422], [2.025, 5.954, 18.846], [6.171, 0.246, 15.821], [2.809, -0.047, 15.894], [8.472, 2.968, 14.184], [9.624, 8.485, 16.414], [8.9, 3.006, 15.698], [8.192, 6.847, 19.554], [9.167, 5.778, 19.025], [9.045, 5.872, 15.324], [1.622, 0.841, 16.04], [7.362, 6.219, 20.726], [5.339, 1.281, 15.126], [3.499, -0.478, 17.178], [8.01, 2.153, 16.526], [0.112, 8.633, 17.544], [5.307, 2.612, 15.817], [1.284, 8.651, 11.945], [10.314, 5.762, 14.621], [5.671, 0.417, 10.53], [2.456, 9.264, 14.993], [5.679, 1.393, 13.588], [7.559, 0.855, 20.891], [2.137, 6.854, 15.764]]}, "run_times": ["melt and quench of 2 cells with the learned potential PET-MAD, 64 runs (170 atoms): 2,056 to 5,456 s each on 4 vCPUs (AMD EPYC, Intel Xeon).", "r²SCAN relaxation, 127 runs (170 atoms): 117 to 1,226 s each on 16 vCPUs (AMD EPYC, Intel Xeon).", "HSE06 single point, 4 runs (170 atoms): 515 to 1,251 s each on 16 vCPUs (AMD EPYC, Intel Xeon)."]}